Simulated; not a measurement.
{"series": "Core levels after adsorption of light diatomic gases on bare β-Si₃N₄(0001)", "what_changes": "the molecule", "about": "These values are gathered from the members' own records, and the series may have further members that aren't given here. A pair of members is compared in the methods that have both. The methods disagree on it if two put it in opposite orders, each by more than any stated margin, and it's otherwise too close to tell if one is within that margin. Signs are counted likewise. A percentage is null where the mean size is within the margin. Agreement between methods doesn't show that they're right.", "quantities": [{"quantity": "shift from the substrate's own line, of a surface atom that the species has changed, in eV", "methods_and_checks": ["Plane-wave PAW DFT in VASP 6.6.1, as the difference of total energies with and without a core hole, corrected on a surface for the hole's periodic images. Each functional takes the same structure, which r²SCAN+rVV10 in our DFT code relaxed, mostly from a learned potential's proposal. Each element's binding energies are tied to one measured line, so the functionals' agreement on their size shows little, and it's their changes between members that test them. The runs have a frozen core, and on our test molecules r²SCAN's 2p shifts of Al, Si, P and S were on average 6 to 7% larger than all-electron PySCF's, by up to 0.6 eV, and some metals' were off by as large a share or more. A small shift whose initial- and final-state parts nearly cancel can be off by a larger one. A member with unlike atoms of an element gives the sort that its note names. Unless the quantity names an element, that atom can be of another element from one member to the next, as the one that binds comes first. Outside metals each face has its own zero, its vacuum level, so a change of binding energy between faces includes that of their potentials, and spectra wouldn't show it as it stands. Members can differ in their site and coverage, and their own records have the known errors."], "members": [{"member": "N2", "note": "2p3/2 of surface Si bonded to 3 N, and to N of the species; its sort is unchecked against measurements", "r²SCAN": 0.73, "HSE06": 0.81, "PBEsol": 0.69}, {"member": "CO", "note": "2p3/2 of surface Si bonded to 3 N, and to O of the species; its sort is unchecked against measurements", "r²SCAN": 1.8, "HSE06": 1.93, "PBEsol": 1.69}, {"member": "O2", "note": "2p3/2 of surface Si bonded to 3 N, and to O of the species; its sort is unchecked against measurements", "r²SCAN": -0.29, "HSE06": -0.25, "PBEsol": -0.28}], "agreement": {"margin": 0.1, "all methods": {"on_each_member's_sign": {"agree": 3, "disagree": 0}, "on_each_pair's_order": {"agree": 3, "disagree": 0}}, "HSE06 against r²SCAN": {"on_each_member's_sign": {"agree": 3, "disagree": 0}, "on_each_pair's_order": {"agree": 3, "disagree": 0}, "mean_difference": 0.0833, "mean_absolute_difference_as_percent_of_the_mean_size": 8.9, "mean_absolute_difference_in_changes_between_members_as_percent_of_their_mean_size": 4.3}, "PBEsol against r²SCAN": {"on_each_member's_sign": {"agree": 3, "disagree": 0}, "on_each_pair's_order": {"agree": 3, "disagree": 0}, "mean_difference": -0.0467, "mean_absolute_difference_as_percent_of_the_mean_size": 5.7, "mean_absolute_difference_in_changes_between_members_as_percent_of_their_mean_size": 5.7}}}, {"quantity": "O 1s binding energy from the clean face's vacuum level, in eV", "methods_and_checks": ["Plane-wave PAW DFT in VASP 6.6.1, as the difference of total energies with and without a core hole, corrected on a surface for the hole's periodic images. Each functional takes the same structure, which r²SCAN+rVV10 in our DFT code relaxed, mostly from a learned potential's proposal. Each element's binding energies are tied to one measured line, so the functionals' agreement on their size shows little, and it's their changes between members that test them. The runs have a frozen core, and on our test molecules r²SCAN's 2p shifts of Al, Si, P and S were on average 6 to 7% larger than all-electron PySCF's, by up to 0.6 eV, and some metals' were off by as large a share or more. A small shift whose initial- and final-state parts nearly cancel can be off by a larger one. A member with unlike atoms of an element gives the sort that its note names. Unless the quantity names an element, that atom can be of another element from one member to the next, as the one that binds comes first. Outside metals each face has its own zero, its vacuum level, so a change of binding energy between faces includes that of their potentials, and spectra wouldn't show it as it stands. Members can differ in their site and coverage, and their own records have the known errors."], "members": [{"member": "CO", "note": "1s of O in CO, bonded to C, and to Si of the surface; its own record has a doubt; its sort is unchecked against measurements. Its energy was slow to settle, probably as electrons drifted into a level that the hole pulls down, so every functional's value may include some or all of that transfer.", "r²SCAN": 538.52, "HSE06": 538.6, "PBEsol": 538.56}, {"member": "O2", "note": "1s of O in O2, bonded to O, and to N of the surface; its own record has a doubt; its sort is unchecked against measurements. Its energy was slow to settle, probably as electrons drifted into a level that the hole pulls down, so every functional's value may include some or all of that transfer.", "HSE06": 539.84, "PBEsol": 539.65}]}]}